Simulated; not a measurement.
{"formula": "Mn3Ni7Ge2", "space_group": "I4/mmm", "property": "orbital make-up of the electronic states", "method": {"name": "r²SCAN, with Löwdin's projections of the states", "program": "our DFT code", "known_error": "In our tests on 61 crystals, our DFT code and VASP agreed within 0.05 eV on a centre and 1 point on a share nine times in ten, but another choice of orbitals often changes a share by 10 to 60% of itself, and typically moves a centre by 0.1 eV, or by 0.3 for an early metal's d and 0.7 for a metal's p."}, "notes": ["Our DFT code projects the states on free atoms' orbitals, made orthogonal by Löwdin's method, and our own script averages over energy, so counts and shares are approximate.", "A shell's centre is the mean energy of the middle 80% of its filled states, over all its element's atoms, and its marks are the means around their 10% and 90% points. Its count includes its share of the bonds, so a formally empty shell has one too.", "Energies are from the Fermi level, and states are counted down to −12 eV, or −17 for Ge 4s and Ge 4p. A shell may have gaps between its marks, so its centre is a mean and needn't be a level. Weight in a distant band can pull a mark far out, and the centre too.", "Densities of states are of both spins, and are converged to about 5%, except beside narrow peaks and in dips. Those at the Fermi level are averaged over about 0.1 eV, so beside a steep edge they take in its tail.", "The rest of the states lies in shells that aren't named, such as most elements' outer s, or in no orbital, as between the atoms. Most metals' empty p shells aren't projected on, so their neighbours' counts and shares take in part of that weight.", "The remaining notes are on the crystal's structure and ground state.", "r²SCAN can give a metal moments that are too large, or that the real one lacks, and can choose the wrong order."], "structure": {"cell": {"a": 3.73, "c": 20.341}, "sites": [["Mn", "2a", 0, 0, 0], ["Mn", "4e", 0, 0, 0.1649], ["Ni", "2b", 0, 0, 0.5], ["Ni", "4d", 0, 0.5, 0.25], ["Ni", "8g", 0, 0.5, 0.0835], ["Ge", "4e", 0, 0, 0.3337]], "relaxed_in": "r²SCAN", "starting_structure": "a calculated one from the Alexandria database"}, "values": {"filled_shells": {"Mn 3d": {"electrons_per_atom": 5.7, "centre_eV": -3.05, "lower_mark_eV": -5.1, "upper_mark_eV": -1.2}, "Ni 3d": {"electrons_per_atom": 8.9, "centre_eV": -2.39, "lower_mark_eV": -4.2, "upper_mark_eV": -1.1}, "Ge 4s": {"electrons_per_atom": 1.5, "centre_eV": -10.1, "lower_mark_eV": -11.7, "upper_mark_eV": -4.1}, "Ge 4p": {"electrons_per_atom": 3.3, "centre_eV": -4.8, "lower_mark_eV": -7.1, "upper_mark_eV": -1.4}}, "states_at_the_fermi_level_per_eV_per_atom": 0.42, "mean_states_per_eV_per_atom_in_ranges_from_the_fermi_level": {"−1.5 to 0 eV": 0.95, "−0.3 to 0 eV": 0.41, "0 to 0.3 eV": 0.4, "0 to 1.5 eV": 0.58}, "shares_at_the_fermi_level_percent": {"Ni 3d": 67, "Ge 4p": 9, "Mn 3d": 9, "Ge 4s": 2, "the rest": 13}, "states_at_the_fermi_level_per_eV_per_atom_of_its_element": {"Mn 3d": 0.14, "Ni 3d": 0.48, "Ge 4s": 0.054, "Ge 4p": 0.23}}, "ground_state": {"method": "r²SCAN", "program": "our DFT code", "energy_above_hull_meV_per_atom": 25, "magnetic_order": "ferromagnetic"}, "notes_on_the_results": {"notes": ["Within 1.5 eV of the Fermi level the density of states, per eV and atom and averaged over about 0.1 eV, is highest (2.26) at the lower end of that range. Within 1.5 eV of the Fermi level it is lowest (0.36) at −0.30 eV."]}, "run_times": {"this_property": ["Our DFT code, r²SCAN single point with density of states (12 atoms, 10×10×10 k-mesh, 18×18×18 k-mesh for the density of states, spin-polarised): 2.0 min on 16 vCPUs (AMD EPYC)."]}}